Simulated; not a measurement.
{"formula": "KVO(PO4)", "space_group": "P2_12_12_1", "property": "magnetic ground state among collinear orders", "method": {"name": "r²SCAN+U (U = 1 eV on V)", "program": "dft", "known_error": "On oxides and halides with a U in our tests, it told rightly whether a magnet has a net moment or is an antiferromagnet in 158 of 184, missed measured ordered moments by 0.3 μB on average, and gave an order to 10 of 11 that really have none. Its competing phases and elements may have used one too. Put on one zero, their energies agreed within 0.13 meV per atom in nine of ten, but about one magnetic run in fifty ended in another state."}, "notes": ["The moments are spins alone, and a site's is that within a sphere whose radius is about 0.4 of its atom's shortest bond.", "A label such as O3 counts that element's sites, in the structure's order.", "A U can give moments to a compound with one d electron that really has none, as it does the metal SrVO₃, and VO₂, whose ions really pair."], "caution": "Some of these results are doubtful; see the notes after them.", "structure": {"cell": {"a": 7.327, "b": 7.65, "c": 8.369}, "sites": [["K", "4a", 0.1163, 0.0366, 0.2399], ["V", "4a", 0.1165, 0.4452, 0.8842], ["P", "4a", 0.1226, 0.3122, 0.5956], ["O", "4a", 0.0305, 0.9119, 0.814], ["O", "4a", 0.0673, 0.1249, 0.5564], ["O", "4a", 0.0836, 0.3075, 0.0243], ["O", "4a", 0.1775, 0.402, 0.4388], ["O", "4a", 0.2233, 0.6773, 0.2226]], "relaxed_in": "r²SCAN+U (U = 1 eV on V)", "starting_structure": "a calculated one from the Materials Project"}, "values": {"magnetic_order": "ferromagnetic", "kind_of_order_is_decided_in_this_method": false, "net_moment_μB_per_formula_unit": 1.0, "magnetisation_T": 0.099, "site_moments_μB": {"V": 0.71, "O3": -0.11}, "list_of_orders": [{"order": "parallel spins", "energy_meV_per_magnetic_atom": 0}, {"order": "spins opposed in half of the V–V pairs at 4.69 Å, half at 4.75 Å and all at 5.11 Å", "energy_meV_per_magnetic_atom": 0.3}, {"order": "spins opposed in half of the V–V pairs at 4.69 Å, none at 4.75 Å and half at 5.11 Å", "energy_meV_per_magnetic_atom": 0.4}, {"order": "spins opposed in all of the V–V pairs at 4.69 Å, all at 4.75 Å and none at 5.11 Å", "energy_meV_per_magnetic_atom": 0.5}]}, "ground_state": {"method": "r²SCAN+U", "program": "dft", "energy_above_hull_meV_per_atom": 26}, "notes_on_the_results": {"notes": ["By their coarse meshes of k-points, the list's energies can be several meV off.", "The lowest orders that were compared lie within 1 meV per magnetic atom of each other, so in this method the crystal would order only below about 10 K, if at all, unless other pairs of spins couple more strongly.", "The crystal lies 26 meV per atom above another structure of this formula, a measured one (COD 1001464) in space group Pna2_1.", "The magnetic order is undecided, since the lowest states are too close to rank with confidence. One of them has opposed spins and no net moment, and the values are for another.", "This is the lowest state found from 13 collinear starts. The list's distances and energies, per V, are from rougher runs with fewer k-points, on the structure relaxed from parallel spins. With the full k-points, and relaxed only where that promised a gain, the best other state lies 0.3 meV per V higher. The gap depends on the order: in r²SCAN+U and on the same k-points, another state, with opposed spins and no net moment, has a gap that is 0.08 eV wider. The list leaves out further states, from +0.6 up.", "The electrons with a U may settle in several states, and this is the lowest that a search found in this cell."]}}